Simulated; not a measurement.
{"formula": "Ge2O3(SO4)", "space_group": "Pmn2_1", "property": "relaxed structure and formation energy", "method": {"name": "r²SCAN+rVV10", "program": "dft", "known_error": "On layered crystals in our tests, it missed measured formation enthalpies by 0.08 eV per atom and volumes by 1.9% on average. Its competing phases and elements may have used any of our builds. Put on one zero, their energies agreed within 0.13 meV per atom in nine of ten, but about one magnetic run in fifty ended in another state."}, "notes": ["The hull is built from a list of measured and predicted phases of these elements, in the same method. Most of those were relaxed by a learned potential and then loosely by DFT, which in a few left the potential's cell as it was.", "A label such as O1 counts that element's sites, in the structure's order.", "The gap in r²SCAN+rVV10 is typically 20 to 30% too narrow, by our tests."], "caution": "Some of these results are doubtful; see the notes after them.", "structure": {"cell": {"a": 9.818, "b": 5.628, "c": 5.082}, "sites": [["Ge", "4b", 0.1564, 0.0608, 0], ["S", "2a", 0, 0.3915, 0.3102], ["O", "2a", 0, 0.193, 0.4874], ["O", "2a", 0, 0.6265, 0.4088], ["O", "2a", 0, 0.9258, 0.9419], ["O", "4b", 0.1246, 0.36, 0.1179], ["O", "4b", 0.2436, 0.8901, 0.2272]], "relaxed_in": "r²SCAN+rVV10", "before_relaxation": {"source": "a calculated one from the Open Quantum Materials Database", "space_group": "Pmn2_1", "cell": {"a": 9.125, "b": 6.417, "c": 4.842}, "sites": [["Ge", "4b", 0.1613, 0.0831, 0], ["S", "2a", 0, 0.4474, 0.2013], ["O", "2a", 0, 0.3569, 0.4716], ["O", "2a", 0, 0.6669, 0.1667], ["O", "2a", 0, 0.9953, 0.8434], ["O", "4b", 0.1378, 0.3635, 0.0332], ["O", "4b", 0.1786, 0.9861, 0.3366]]}}, "values": {"formation_energy_eV_per_atom": -1.543, "energy_above_hull_meV_per_atom": 106, "cohesive_energy_eV_per_atom": 4.66, "band_gap_eV": 4.15, "gap_is_direct": false, "least_direct_gap_eV": 4.19, "density_g_per_cm3": 3.42, "volume_Å3_per_atom": 14.04, "magnetic_order": "none", "dimensions_of_bonding": 2, "is_polar": true, "nearest_neighbours_Å": {"S–O": 1.41, "Ge–O": 1.72}, "neighbours": {"Ge": "4 O at 1.72 to 1.81 Å [GeO₄ tetrahedron, angles 102 to 116°]", "S": "4 O (1 at 1.41, 1 at 1.43 and 2 at 1.58 Å)", "O1 and O2": "1 S at 1.41 to 1.43 Å", "O3 and O5": "2 Ge at 1.72 to 1.74 Å (124 to 137° apart)", "O4": "1 S at 1.58 Å and 1 Ge at 1.81 Å (S–O–Ge 116°)"}, "shortest_distances_of_other_pairs_Å": {"Ge–Ge": 3.07}, "lowest_mixture_of_other_formulas": [{"formula": "Ge(SO4)2", "space_group": "P-3", "share_of_atoms": 0.55, "formation_energy_eV_per_atom": -1.441, "structure_is_from": "our own calculations"}, {"formula": "GeO2", "space_group": "P4_2/mnm", "share_of_atoms": 0.45, "formation_energy_eV_per_atom": -1.903, "structure_is_from": "the Materials Project"}], "energy_above_that_mixture_meV_per_atom": 106}, "notes_on_the_results": {"notes": ["DFT reaches this structure both by itself and after a learned potential has taken the relaxation's first steps. No distortion of lower symmetry was looked for, except any that an order of spins or orbitals brings, so the crystal may be unstable against one.", "The crystal's relaxation moved far from the starting structure.", "Through its 4 O, Ge shares corners with 3 Ge (Ge–O–Ge 124 to 137°) and 1 S. Through its 4 O, S shares corners with 2 Ge.", "The strongest bonds, judged by their lengths, form layers, and the shortest contact between those is O–O at 2.91 Å.", "The formation energy is relative to diamond Ge, orthorhombic S₈ and O₂ molecules.", "No moments survive from a start with parallel spins.", "The band gap is indirect, from the zone-boundary point k = (0, 0.5, 0) to Γ. The least direct gap lies at Γ. Here k is in the reciprocal axes of the conventional cell."]}, "run_times": {"relaxation_and_ground_state": ["The learned potential PET-MAD, first guess at the structure, which DFT may not use (20 atoms): 12 s on 4 vCPUs (Intel Xeon).", "r²SCAN+rVV10 single point, 2 runs (20 atoms, 36 k-points, spin-polarised): 28 to 38 s each on 4 vCPUs (AMD EPYC).", "r²SCAN+rVV10 relaxation, 5 runs (20 atoms): from 10 s (36 k-points, 2 steps) to 21 s (36 k-points, 12 steps) on 16 vCPUs (AMD EPYC), summing to 77 s.", "r²SCAN+rVV10 single point with band energies (20 atoms, 36 k-points, bands at 72 k-points): 17 s on 16 vCPUs (AMD EPYC).", "r²SCAN+rVV10 single point with band energies (20 atoms, 36 k-points, bands at 15 k-points): 22 s on 4 vCPUs (AMD EPYC).", "Together these used 32 vCPU-minutes."]}}